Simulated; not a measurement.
{"formula": "BaCO3", "space_group": "R3m", "property": "second-order optical susceptibility", "method": {"name": "r²SCAN perturbation theory to third order, for the electrons at low frequency with the ions held", "program": "The DFT code, with our own scripts for the figures over directions", "known_error": "In our tests on 17 crystals with gaps over 1.5 eV in r²SCAN, a main entry was typically 15% from the one measured with infrared light and at worst 3 times it, in NaNO₂, and small entries were far rougher."}, "notes": ["The response has local fields but no excitons, and keeps r²SCAN's own gap, which is about 5.3 eV on its k-mesh, though a mesh can miss the band edges.", "d is half of χ⁽²⁾, in Voigt's notation with x along a and z along c. Symmetry, and Kleinman's at low frequency, gives the entries that aren't listed, and all change sign in the inverted crystal.", "A powder's d is Kurtz and Perry's root mean square over orientations, which ignores phase matching. The largest d is a size, without its sign.", "Miller's ratio is the powder's d over the cube of the mean linear susceptibility.", "The remaining notes are on the crystal's structure and ground state.", "A real form can lie above another if it is made at high pressure or temperature. DFT can also misrank two forms, as r²SCAN puts rutile above anatase, and hcp Co above bcc.", "The gap in r²SCAN is typically 20 to 30% too narrow, by our tests."], "values": {"powder_d_pm_per_V": 2.46, "largest_d_with_pump_and_harmonic_polarised_alike_pm_per_V": 3.56, "light_polarised_for_that_d": "at θ = 83° from z and φ = −30° from x", "d_pm_per_V": {"d22": 3.46, "d33": -1.15, "d31": 0.49}, "refractive_indices_for_light_polarised": {"across c": 1.727, "along c": 1.54}, "miller_ratio_pm_per_V": 0.437}, "measured": ["Measured on BaCO3 (aragonite type, Pnma): refractive index 1.62 (average over the principal directions).", "Measured on BaCO3 (witherite, Pnma): refractive index 1.6 (powder, pigment, direction-averaged).", "Measured on BaCO3 (Pnma): refractive index 1.6 (pigment)."], "structure": {"cell": {"a": 5.359, "c": 9.034}, "sites": [["Ba", "3a", 0, 0, 0], ["C", "3a", 0, 0, 0.4413], ["O", "9b", 0.1388, 0.8612, 0.4384]], "relaxed_in": "r²SCAN", "starting_structure": "a calculated one from the Materials Project"}, "ground_state": {"method": "r²SCAN", "program": "dft", "energy_above_hull_meV_per_atom": 21, "magnetic_order": "none"}, "notes_on_the_results": {"notes": ["The remaining notes are on the crystal's structure and ground state.", "The crystal lies 21 meV per atom above another structure of this formula, a measured one (COD 9013804) in space group Pnma."]}, "run_times": {"this_property": ["r²SCAN DFPT Raman tensors and χ⁽²⁾ with their ground state (5 atoms, 4×4×4 k-mesh, 5×5×5 k-mesh for the density and further k-points of its own for the field's response): 14 s on 16 vCPUs (AMD EPYC)."]}}